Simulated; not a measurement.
{"formula": "ScNbRu2", "space_group": "Pmma", "property": "relaxed structure and formation energy", "method": {"name": "r²SCAN", "program": "dft", "known_error": "On alloys and other crystals with few anions or none in our tests, it missed measured formation enthalpies by 0.05 eV per atom and volumes by 1.5% on average. Its competing phases and elements may have used any of our builds. Put on one zero, their energies agreed within 0.13 meV per atom in nine of ten, but about one magnetic run in fifty ended in another state."}, "notes": ["A learned potential took the relaxation's first steps, and DFT finished it. No distortion of lower symmetry was looked for, except any that an order of spins or orbitals brings, so the crystal may be unstable against one.", "The hull is built from a list of measured and predicted phases of these elements, in the same method. Most of those were relaxed by a learned potential and then loosely by DFT, which in a few left the potential's cell as it was.", "In our tests the cohesive energies of 22 transition metals missed by 0.4 eV per atom on average, and a compound carries its elements' errors in proportion.", "The states at the Fermi level are averaged over about 0.1 eV.", "A label such as Ru1 counts that element's sites, in the structure's order.", "The formation energy is relative to hcp Sc (ferromagnetic in r²SCAN, unlike the real metal; the moments lower that metal by about 40 meV per Sc atom), bcc Nb and hcp Ru."], "values": {"formation_energy_eV_per_atom": -0.571, "energy_above_hull_meV_per_atom": 25, "cohesive_energy_eV_per_atom": 6.33, "band_gap_eV": 0.0, "states_at_fermi_level_per_eV_per_atom": 0.28, "unenhanced_sommerfeld_coefficient_mJ_per_K2_per_mol_of_atoms": 0.65, "density_g_per_cm3": 8.79, "volume_Å3_per_atom": 16.07, "magnetic_order": "none", "dimensions_of_bonding": 3, "is_polar": false, "nearest_neighbours_Å": {"Nb–Ru": 2.63, "Sc–Ru": 2.77}, "neighbours": {"Sc": "8 Ru (4 at 2.77, 2 at 2.81 and 2 at 2.83 Å), 4 Sc (2 at 3.15 and 2 at 3.17 Å) and 2 Nb at 3.18 Å", "Nb": "8 Ru (2 at 2.63, 2 at 2.71 and 4 at 2.76 Å), 4 Nb (2 at 3.17 and 2 at 3.23 Å) and 2 Sc at 3.18 Å", "Ru1": "6 Nb (2 at 2.71 and 4 at 2.76 Å), 2 Sc at 2.83 Å and 6 Ru (2 at 3.08, 2 at 3.16 and 2 at 3.17 Å)", "Ru2": "2 Nb at 2.63 Å, 6 Sc (4 at 2.77 and 2 at 2.81 Å) and 4 Ru (2 at 3.16 and 2 at 3.17 Å)"}, "lowest_mixture_of_other_formulas": [{"formula": "Sc2NbRu3", "space_group": "Cmmm", "share_of_atoms": 0.75, "formation_energy_eV_per_atom": -0.63, "structure_is_by_analogy": true}, {"formula": "NbRu", "space_group": "Immm", "share_of_atoms": 0.25, "formation_energy_eV_per_atom": -0.309, "structure_is_by_analogy": true}], "energy_above_that_mixture_meV_per_atom": -21}, "structure": {"cell": {"a": 4.524, "b": 3.169, "c": 8.964}, "sites": [["Sc", "2e", 0.25, 0, 0.1223], ["Nb", "2e", 0.25, 0, 0.6289], ["Ru", "2f", 0.25, 0.5, 0.3837], ["Ru", "2f", 0.25, 0.5, 0.8631]], "relaxed_in": "r²SCAN", "before_relaxation": {"source": "a calculated one from the Alexandria database", "space_group": "Pmma", "cell": {"a": 4.546, "b": 3.18, "c": 9.033}, "sites": [["Sc", "2e", 0.25, 0, 0.1224], ["Nb", "2e", 0.25, 0, 0.6286], ["Ru", "2f", 0.25, 0.5, 0.3827], ["Ru", "2f", 0.25, 0.5, 0.8646]]}}, "notes_on_the_results": {"notes": ["The crystal lies 25 meV per atom above another structure of this formula, one from the Materials Project in space group Fm-3m. That structure has a formation energy of −0.595 eV per atom and 15.9 Å³ per atom, and is listed with 4 atoms in its primitive cell. On its own mesh of k-points, that structure's gap is zero in r²SCAN.", "No lower state came from starting with parallel spins.", "Its electrons could fill whole bands, but these overlap the next by at least 1.35 eV."]}, "run_times": {"relaxation_and_ground_state": ["The learned potential PET-MAD, first guess at the structure, which DFT may not use (8 atoms): 8 s on 4 vCPUs (AMD EPYC).", "r²SCAN single point, 5 runs (8 atoms): from 15 s (252 k-points, light settings) to 45 s (704 k-points) on 4 vCPUs (Intel Xeon), summing to 2.0 min.", "r²SCAN relaxation (8 atoms, 288 k-points, 6 steps): 10 s on 16 vCPUs (Intel Xeon).", "r²SCAN single point with band energies (8 atoms, 324 k-points, bands at 296 k-points): 13 s on 16 vCPUs (Intel Xeon).", "Together these used 15 vCPU-minutes."]}}